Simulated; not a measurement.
{"formula": "Bi2CuO4", "space_group": "P4/ncc", "property": "surface energy and band edges", "of": {"face": "(1 1 0)", "termination": "half a plane of Bi, with 2 O at 1.16 Å beneath it as cut"}, "method": {"name": "r²SCAN on a slab, with HSE06 for the band edges that are marked so", "program": "dft", "known_error": "Magnets with a gap are untested, and on ten faces of other crystals ionisation energies were on average 0.8 eV too low in r²SCAN and 0.4 eV off in HSE06, and up to 1.7 and 1.1 too low."}, "notes": ["The slab was started in the crystal's magnetic order, and no other was tried at the face.", "The moments are sizes, for each element's outermost atoms, however deep those lie. Each is within a sphere whose radius is about 0.4 of its atom's shortest bond, so a change in that bond at the face changes the value by that alone.", "The cut leaves half of one plane on each side, and a face that ends in a whole plane can have very different values.", "The slab's atoms weren't shaken in DFT, so any distortion that orders the orbitals at the face may have been missed. In our tests with a U on six faces whose ions have a choice of orbitals, shaking lowered two surface energies, by 12 and 23%.", "The slab is bare and stoichiometric. A learned potential (PET-OMat) chose its cut and starting positions, from which r²SCAN relaxed it, with its middle held. A reconstruction may have been missed.", "The remaining notes are on the crystal's structure and ground state.", "r²SCAN can choose the wrong magnetic order, or give one to a crystal that really has none."], "caution": "The crystal's structure or ground state is in some doubt; see the notes after the results.", "values": {"surface_energy_J_per_m2": 0.63, "ionisation_energy_eV": 3.93, "electron_affinity_eV": 2.61, "ionisation_energy_hse06_eV": 4.76, "electron_affinity_hse06_eV": 1.67, "gap_at_face_eV": 1.32, "tensile_surface_stress_averaged_over_directions_N_per_m": 0.0, "outer_atoms_move_out_from_slab_middle_A": {"Bi": -0.49}, "moment_within_spheres_of_topmost_atoms_μB": {"Cu": 0.61}, "their_moment_within_spheres_in_the_crystal_μB": {"Cu": 0.62}}, "structure": {"origin_choice": 2, "cell": {"a": 8.497, "c": 5.849}, "sites": [["Bi", "8f", 0.0815, 0.9185, 0.25], ["Cu", "4c", 0.25, 0.25, 0.0772], ["O", "16g", 0.0488, 0.1439, 0.0895]], "relaxed_in": "r²SCAN", "starting_structure": "a measured one from the Crystallography Open Database", "slab": {"atoms": 84, "thickness_A": 18.0, "surface_cell": {"a": 5.85, "b": 12.02, "gamma": 90.0}}}, "ground_state": {"method": "r²SCAN", "program": "dft", "energy_above_hull_meV_per_atom": 0, "magnetic_order": "antiferromagnetic"}, "notes_on_the_results": {"notes": ["The cut breaks 11.4 Bi–O (2.15 to 2.33 Å) bonds per nm², besides 5.7 Bi–O (2.75 Å) contacts, for the two new faces together.", "The values leave out spin–orbit coupling, which takes the crystal's gap from 1.32 to 1.28 eV, and can move both band edges.", "The remaining notes are on the crystal's structure and ground state.", "Without a U, the gap in r²SCAN of a compound with moments on an open d shell can be several times too narrow."]}, "run_times": {"this_property": ["The learned potential PET-OMat, first guess at the structure, which DFT may not use (28 atoms): 12 s on 4 vCPUs (AMD EPYC).", "The learned potential PET-OMat, screening and relaxations of candidate slabs, 4 runs: from 72 s (at most 96 atoms, 1 face) to 4.6 min (at most 191 atoms, 7 faces) on 16 vCPUs, summing to 10 min.", "r²SCAN relaxation in a fixed cell, 6 runs (spin-polarised, cell with vacuum): from 52 s (56 atoms, 4 k-points, 7 steps) to 4.6 min (84 atoms, 12 k-points, 7 steps) on 16 vCPUs (AMD EPYC), summing to 11 min.", "r²SCAN single point, 11 runs (spin-polarised): from 24 s (56 atoms, 3 k-points, cell with vacuum) to 4.2 min (84 atoms, 20 k-points, cell with vacuum) on 16 vCPUs (AMD EPYC), summing to 14 min.", "r²SCAN single point, 2 runs (28 atoms, spin-polarised): 39 s (32 k-points) and 50 s (45 k-points) on 4 vCPUs (AMD EPYC).", "r²SCAN single point with band energies, 3 runs (84 atoms, spin-polarised, cell with vacuum): from 2.3 min (16 k-points, bands at 11 k-points) to 7.4 min (20 k-points, bands at 29 k-points) on 16 vCPUs (AMD EPYC), summing to 14 min.", "r²SCAN single point with band energies (28 atoms, 16 k-points, bands at 1 k-point, spin-polarised): 26 s on 4 vCPUs (AMD EPYC).", "HSE06 single point with band energies (28 atoms, 16 k-points, bands at 2 k-points, spin-polarised): 2.5 min on 16 vCPUs (AMD EPYC).", "HSE06 single point, unfinished, 2 runs (56 atoms, spin-polarised, cell with vacuum): 6.0 h (6 k-points) and 7.5 h (4 k-points) on 16 vCPUs (AMD EPYC).", "HSE06 single point (56 atoms, 3 k-points, spin-polarised, cell with vacuum): 35 min on 16 vCPUs (AMD EPYC).", "Together these used 240 vCPU-hours.", "These runs were for 3 cuts of its faces together."]}}